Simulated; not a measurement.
{"formula": "Co2TiIn", "space_group": "P4/mmm", "property": "optical response and colour of a metal", "method": {"name": "r²SCAN", "program": "dft", "known_error": "In our tests on 21 metals, its reflectance near 633 nm missed the measured one by 4 percentage points in the median, but by 19 to 28 in copper, TiN and AuAl₂, and in an earlier test by 38 in VN."}, "notes": ["The spectrum is that of independent particles, without local fields or spin–orbit coupling. The free electrons' damping isn't calculated, but taken as 0.1 eV. The transitions between bands are smeared by 0.1 eV, and their lifetimes, which would smooth peaks and dips, are left out.", "A reflectance is a flat surface's at normal incidence, and the colour is that of its mirror reflection in daylight. They and ε are means over polarisations. The film is free-standing and has that mean ε, and the sunlight is AM1.5G. The sphere is far smaller than the wavelength, and a value for a range is a mean over photon energy. The dip is the lowest clear local minimum from 390 to 750 nm, and its place is only rough.", "These are the figures of the magnetic order that is given, and can change much with that order. The plasma energy and colour can be far off if the moments are false.", "The lowest plasmon is taken as the first energy at which ε₁ rises through zero with an ε₂ under 2, or under 5 if that zero is sharp. The strongest peak of energy loss can lie far higher. Over 8 eV ε₁ often grazes zero, so the plasmon can be many eV wide, and another zero could have counted. Its energy hasn't been tested against measurement.", "The remaining notes are on the crystal's structure and ground state.", "r²SCAN puts the magnetic metals Cr, Fe and Co too low in energy beside many of their compounds, so one that has been made can seem unstable, most of all where that element is among its competing phases.", "r²SCAN can give a metal moments that are too large, or that the real one lacks, and can choose the wrong order."], "structure": {"cell": {"a": 3.037, "c": 6.178}, "sites": [["Co", "2g", 0, 0, 0.2211], ["Ti", "1c", 0.5, 0.5, 0], ["In", "1d", 0.5, 0.5, 0.5]], "relaxed_in": "r²SCAN", "starting_structure": "a calculated one from the Open Quantum Materials Database"}, "values": {"unscreened_plasma_energy_of_free_electrons_eV": 3.57, "least_unscreened_plasma_energy_over_polarisations_eV": 2.23, "polarisation_of_plasmon_and_onset": "across c", "lowest_plasmon_eV": 14.0, "interband_onset_eV": null, "reflectance_percent": {"450 nm": 53, "550 nm": 50, "633 nm": 53, "650 nm": 51}, "permittivity_at_633_nm": {"ε1": 16, "ε2": 26}, "dip_in_reflectance": {"wavelength_nm": 520, "reflectance_percent": 46}, "interband_ε2": {"0.5 eV": 19, "0.75 eV": 6.9, "1 eV": 9.4, "1.25 eV": 20, "1.5 eV": 17, "2 eV": 27, "3 eV": 23, "5 eV": 12}, "colour_CIELAB": {"L*": 77, "a*": 5, "b*": -1, "C*": 5}, "sunlight_absorbed_by_an_opaque_piece_percent": 49, "daylight_through_a_10_nm_film_percent": 20, "width_of_hyperbolic_range_eV": 0.07, "absorption_of_a_small_sphere_in_water_um2_per_um3": {"400 to 700 nm": 8.8, "700 to 1350 nm": 3.7}, "mean_interband_ε2_from_800_to_2500_nm": 13}, "ground_state": {"method": "r²SCAN", "program": "dft", "energy_above_hull_meV_per_atom": 40, "magnetic_order": "antiferromagnetic"}, "notes_on_the_results": {"notes": ["The free electrons' plasma energy is 3.57 eV (4.1 across c and 2.2 along c). The plasmon is given for light polarised across c, where the crystal conducts best. That polarisation's ε₁ first rises through zero at 0.85 eV, but with an ε₂ of 5.9 that is too damped to count as a plasmon. The lowest zero that is sharp, or has little loss, is the plasmon at 14.00 eV.", "Up to 8 eV, the mean ε₂ of the transitions between bands has local peaks of 27 at 2.0 eV and 24 at 2.7 eV. For light polarised across c, the ε₂ of the transitions between bands is already over 1 at 0.3 eV, the lowest energy that is looked at, so no onset is given. A clear window, in which it stays under 1 just above the plasmon, is looked for only where the plasmon lies under 5 eV.", "At 633 nm, depending on the polarisation, it reflects 50% across c and 57% along c, a contrast of 6 points by the unrounded values.", "Between 0.5 and 5 eV, a small sphere of it in water absorbs with its most prominent peak at 0.82 eV, where its cross-section for each volume is 10 μm² per μm³ and ε is −3.5 + 6.1i for the polarisation that absorbs most. By 5 eV that cross-section has risen further, to 46. The sphere's plasmon needs ε₁ near −3.5 and a small ε₂.", "From 0.72 eV to 0.79 eV the crystal is hyperbolic: ε₁ is negative for one polarisation and positive for another, and in both larger in size than ε₂. The loss matters least at 0.77 eV, where ε is −9.3 + 7.1i across c and 17 + 14i along c. Its lower end is set by the positive ε₁, and just beyond it ε is 15 + 15i along c. Its upper end is set by the negative ε₁, and just beyond it ε is −5.8 + 6.4i across c.", "The remaining notes are on the crystal's structure and ground state.", "The crystal lies 40 meV per atom above another structure of this formula, one from the Materials Project in space group Fm-3m."]}, "run_times": {"this_property": ["r²SCAN single point with independent-particle optics (8 atoms, 1,936 k-points, 484-point k-mesh for the optics, 126 bands, k·p interpolation between the k-points, spin-polarised): 64 s on 16 vCPUs (AMD EPYC)."]}}